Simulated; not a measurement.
{"formula": "V2WMo3", "space_group": "Cmmm", "property": "plasma frequency and Fermi velocity", "method": {"name": "r²SCAN", "program": "The DFT code and BoltzTraP2 26.3.1", "known_error": "In our tests on 28 metals, its plasma frequencies missed the measured ones by 13% in the median and were mostly too high, most of all in the magnets Fe and FeSn, at 1.7 and 2.6 times the measured."}, "notes": ["BoltzTraP2 interpolated the bands from 963 irreducible k-points. The sums over the Fermi surface are at 300 K, without spin–orbit coupling. The plasma frequency is Drude's, unscreened. All electrons are taken to have one mean free path λ, which isn't calculated. Correlations that make electrons heavier are left out."], "values": {"plasma_frequency_eV": 6.3, "rms_fermi_velocity_1e5_m_per_s": 6.97, "resistivity_times_mean_free_path_1e-16_ohm_m2": 9.45, "lowest_plasma_frequency_eV": 6.09, "highest_plasma_frequency_eV": 6.68, "resistivity_times_mean_free_path_along_best_axis_1e-16_ohm_m2": 8.6, "resistivity_times_mean_free_path_along_worst_axis_1e-16_ohm_m2": 10.0}, "structure": {"cell": {"a": 4.403, "b": 9.296, "c": 4.352}, "sites": [["V", "4i", 0, 0.3338, 0], ["W", "2a", 0, 0, 0], ["Mo", "2c", 0.5, 0, 0.5], ["Mo", "4j", 0, 0.1683, 0.5]], "relaxed_in": "r²SCAN", "starting_structure": "a calculated one from the Alexandria database"}, "ground_state": {"method": "r²SCAN", "program": "dft", "energy_above_hull_meV_per_atom": 21, "magnetic_order": "none"}, "notes_on_the_results": {"notes": ["The plasma frequency is 6.68 eV along a, 6.10 along b and 6.09 along c, with a root mean square of 6.30. On their own k-mesh, these sums have 0.46 states per eV and atom at the Fermi level.", "The resistivity times λ is 8.60 × 10⁻¹⁶ Ω m² along a, 9.86 along b and 10.0 along c, with a harmonic mean of 9.45."]}, "run_times": {"this_property": ["r²SCAN single point with band energies, 4 runs (6 atoms, 504 k-points): from 15 s (bands at 150 k-points) to 25 s (bands at 320 k-points) on 4 vCPUs (AMD EPYC), summing to 82 s.", "r²SCAN single point with band energies (6 atoms, 504 k-points, bands at 963 k-points): 12 s on 16 vCPUs (AMD EPYC).", "BoltzTraP2, band interpolation and Boltzmann transport, 3 runs (6 atoms, 8 bands): from 13 s (348 irreducible k-points) to 14 s (963 irreducible k-points) on 4 vCPUs (AMD EPYC), summing to 41 s.", "Together these used 11 vCPU-minutes."]}}